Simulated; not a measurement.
{"fragment": "NH2", "formula": "H2N", "covered_by": "O*, 10 in the cell, or 9.7 a nm²", "face": "Ir(111)", "about": "Part of a network of reactions for the thermal atomic layer deposition of Ir on itself. The slab was cut from the crystal at rev-vdW-DF2's lattice (a = 3.859 Å), and is 11.1 Å thick, with its lowest 67% of atoms held. In rev-vdW-DF2's tests of this slab with Cl, CO and an adatom, a finer k-mesh than the energies' moved an energy of adsorption by up to 0.02 eV (1.0%), a wider cell (where the site was the same) by 0.05 eV (2.3%), and more held layers by 0.06 eV (2.9%), where the percentages are of those energies' mean size.", "method": "Plane-wave PAW DFT in our DFT code. rev-vdW-DF2 made the structures and vibrations, from starts that learned potentials proposed, and r²SCAN+rVV10, optB88-vdW and RPBE are single points on those structures. optB88-vdW is close kin to rev-vdW-DF2, so their agreement shows little. RPBE has no dispersion, so it binds large fragments too weakly, to the slab and to each other. A star marks what is adsorbed. Energies are electronic, with no zero-point energy unless they say so. PET-MAD ran with D3 dispersion. The slab is Ir96, with its lowest 64 atoms held, in a cell of 1.03 nm² by 27.5 Å, with a dipole correction. Its k-mesh is 2×2 shifted for structures and 3×3 shifted for energies, which are extrapolated from a Gaussian smearing of 0.2 eV. Each energy had a search for lower electronic states. rev-vdW-DF2's also tested for a magnet, and the other methods have spin only where it found one. In a bond or a structure the slab's atoms are marked (s) and the layer's (l), and z is from the slab's highest atom under the layer alone. Atoms count as bonded within 1.22 times the sum of their covalent radii plus 0.1 Å, and hollows of different stacking aren't told apart. Wavenumbers are with the slab held still, so by the reduced mass the stretch of a bond to one of its atoms is too low, by up to about half where that atom is much the lighter. The layer is held still too, so the stretch of a heavy atom's bond to one of its light atoms can be several times too low. The layer's copies are spectators, and whatever the equation names is added to them. Every structure has that same count, which stay whole on the slab but are arranged anew, and its energy is taken against the layer alone, as its own search arranged it, which needn't be the lowest way. What is added can squeeze the spectators into the rest of a small cell, which can cost more than on a wide face at this coverage. Only a metal atom that is added, bare or in a complex, may bond to spectators, and not if one of its ligands is their like. Any other bond to one counts as another species, and so as another step. Whether such a layer would form, or last at a process's temperature, isn't tested here.", "the_layer_alone_in_rev-vdW-DF2": {"copies_by_their_bonds": {"O to 3 Ir": 10}}, "known_errors": ["Against 9 binding energies of H, O and small molecules on Ru, Rh and Ir, derived from measurements, the mean absolute error was 0.33 eV (29% of the mean size) in rev-vdW-DF2, 0.49 (43%) in r²SCAN+rVV10, 0.33 (29%) in optB88-vdW and 0.29 (25%) in RPBE. In rev-vdW-DF2, all of them were too strong. RPBE's error is mostly that of NH₃ and two alkanes, which it binds too weakly or not at all. In rev-vdW-DF2, 7 differences between them of over 0.2 eV (0.61 on average) were 25% off, and 100% had the right sign. So rev-vdW-DF2 missed our pass mark (0.2 eV and 25%, with differences under 50% off and 85% right in sign). Trends between faces are barely tested. No measured case had a halogen, a precursor or a large ligand, or was on Mo or a compound.", "That check is of clean faces. Among spectators only two values were checked, water's binding among O on Ru and CO's barrier to burning among O on Rh (with 0.44 of a layer, against the measured 0.5), and the mean absolute error was 0.18 eV (20% of the mean size) in rev-vdW-DF2, 0.33 (37%) in r²SCAN+rVV10, 0.18 (21%) in optB88-vdW and 0.27 (30%) in RPBE. These are too few for a pass.", "A lower arrangement may exist. A fragment that is no step's reactant has seldom had such a start.", "Of 161 random states and tops on covered faces, a search twice as long from another seed found one lower by over 0.1 eV for 29 (18%), by 1.12 eV at most, and only a higher one for 25. It found one for 1 of the 2 that had none.", "In 14 random cases with no spin in the narrower cells, VASP's r²SCAN+rVV10 gave the saddles' heights over their two ends within 0.008 eV of this program's on average (1.0% of their mean size), and 0.04 eV at worst."], "search": "The learned potential PET-MAD relaxed 72 starts, and then 32 changes to the lowest. Some were set aside, as it bonded to a spectator (9 starts). Another learned potential relaxed the lowest again. DFT relaxed 4 of the proposed structures.", "reaction": "NH3(g) → NH2* + 0.5 H2(g)", "its_energy_eV": {"covered": {"rev-vdW-DF2": 0.34, "r²SCAN+rVV10": 0.21, "optB88-vdW": 0.38, "RPBE": 1.01, "range": "0.80 eV, 165% of their mean size (0.17 eV without RPBE)", "signs": "agree"}, "clean": {"rev-vdW-DF2": -0.5, "r²SCAN+rVV10": -0.61, "optB88-vdW": -0.47, "RPBE": 0.08}}, "rise_from_the_clean_face_eV": {"rev-vdW-DF2": 0.84, "r²SCAN+rVV10": 0.82, "optB88-vdW": 0.86, "RPBE": 0.93, "range": "0.11 eV, 13% of their mean size (0.04 eV without RPBE)", "signs": "agree"}, "in_rev-vdW-DF2": {"bonded": "N to 2 Ir", "bonded_on_the_clean_face": "N to 2 Ir", "bonds_to_the_slab_Å": {"N1–Ir(s)": [2.09, 2.11]}, "own_bonds_Å": {"N1–H2": 1.02, "N1–H3": 1.03}, "bader_charge_e": -0.14, "bader_charges_e": {"N1": -0.95, "H2": 0.4, "H3": 0.41}, "work_function_eV": {"the_layer_alone": 6.36, "with_it": 5.81}, "wavenumbers_cm-1": "250 326 515 748 779 820 1507 3329 3430", "to_the_nearest_spectators_Å": ["H3–O(l) 2.75", "H3–O(l) 2.93", "N1–O(l) 2.97"], "structure_Å": "N1 0.00 0.00 1.65; H2 -0.71 -0.45 2.24; H3 0.71 0.46 2.22; Ir(s) 0.59 -1.02 -0.08; Ir(s) -0.75 1.16 0.06; O(l) 3.28 0.55 1.25; O(l) 1.98 2.90 1.22; O(l) -0.69 2.85 1.18"}, "run_times": ["a search for a fragment's layers with the learned potential PET-MAD (114 atoms): 1,346 s on 16 vCPUs (AMD EPYC).", "anneals by molecular dynamics, and relaxations with a learned potential, and not DFT (106 atoms): 139 s on one shared H100.", "relaxations with a learned potential, and not DFT, 2 runs (106 to 109 atoms): 1 s each on one shared H100.", "rev-vdW-DF2 relaxation of a slab in our DFT code, 9 runs (106 to 109 atoms): 68 to 311 s each on 16 vCPUs (AMD EPYC, Intel Xeon).", "rev-vdW-DF2 single point on a slab in our DFT code, with a search for lower electronic states, 4 runs (106 to 109 atoms): 48 to 647 s each on 16 vCPUs (AMD EPYC).", "a search for a fragment's poses with the learned potential PET-MAD (99 atoms): 102 s on 16 vCPUs (AMD EPYC).", "a search for a fragment's poses among spectators with the learned potential PET-MAD (109 atoms): 280 s on 16 vCPUs (AMD EPYC).", "r²SCAN+rVV10 single point on a slab in our DFT code, with a search for lower electronic states, 2 runs (106 to 109 atoms): 225 to 352 s each on 16 vCPUs (AMD EPYC, Intel Xeon).", "optB88-vdW single point on a slab in our DFT code, with a search for lower electronic states, 2 runs (106 to 109 atoms): 71 to 192 s each on 16 vCPUs (AMD EPYC, Intel Xeon).", "RPBE single point on a slab in our DFT code, with a search for lower electronic states, 2 runs (106 to 109 atoms): 48 to 57 s each on 16 vCPUs (AMD EPYC).", "rev-vdW-DF2 force constants of an adsorbate by finite differences in our DFT code (109 atoms): 802 s on 16 vCPUs (Intel Xeon)."]}